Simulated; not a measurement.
{"formula": "YAgSn2S4", "space_group": "P2/m", "property": "relaxed structure and formation energy", "method": {"name": "r²SCAN", "program": "dft", "known_error": "On compounds other than oxides and halides in our tests, it missed measured formation enthalpies by 0.06 eV per atom and volumes by 1.6% on average. Its competing phases and elements may have used any of our builds. Put on one zero, their energies agreed within 0.13 meV per atom in nine of ten, but about one magnetic run in fifty ended in another state."}, "notes": ["A learned potential took the relaxation's first steps, and DFT finished it. No distortion of lower symmetry was looked for, except any that an order of spins or orbitals brings, so the crystal may be unstable against one.", "The values with spin–orbit coupling rest on a further run, with no atom moved. All the others leave it out.", "The hull is built from a list of measured and predicted phases of these elements, in the same method. Most of those were relaxed by a learned potential and then loosely by DFT, which in a few left the potential's cell as it was.", "In our tests the cohesive energies of 22 transition metals missed by 0.4 eV per atom on average, and a compound carries its elements' errors in proportion.", "A label such as Sn1 counts that element's sites, in the structure's order.", "The formation energy is relative to fcc Ag, hcp Y (ferromagnetic in r²SCAN, unlike the real metal; the moments lower that metal by about 40 meV per Y atom), grey Sn and orthorhombic S₈.", "Our list of phases has no other structure of this formula, so none was compared.", "r²SCAN puts Cu's and Ag's filled d levels too high, so such a compound's gap is typically 0.6 to 1.1 eV too narrow, and can close."], "values": {"formation_energy_eV_per_atom": -0.909, "energy_above_hull_meV_per_atom": 119, "cohesive_energy_eV_per_atom": 4.07, "band_gap_eV": 0.77, "gap_is_direct": false, "least_direct_gap_eV": 1.02, "density_g_per_cm3": 5.05, "volume_Å3_per_atom": 23.13, "magnetic_order": "none", "formation_energy_with_spin_orbit_eV_per_atom": -0.901, "band_gap_with_spin_orbit_eV": 0.74, "least_direct_gap_with_spin_orbit_eV": 1.0, "dimensions_of_bonding": 3, "is_polar": false, "nearest_neighbours_Å": {"Y–S": 2.76, "Ag–S": 2.82, "Sn–S": 2.86}, "neighbours": {"Ag": "6 S (4 at 2.82 and 2 at 2.83 Å) [AgS₆ octahedron]", "Y": "6 S (2 at 2.76 and 4 at 2.77 Å) [YS₆ octahedron]", "Sn1": "6 S (4 at 2.93 and 2 at 2.94 Å) [SnS₆ octahedron, angles 86 to 94°]", "Sn2": "6 S (2 at 2.86 and 4 at 2.89 Å) [SnS₆ octahedron, angles 85 to 95°]", "S1": "2 Y at 2.77 Å, 1 Ag at 2.83 Å and 3 Sn (1 at 2.86 and 2 at 2.93 Å)", "S2": "1 Y at 2.76 Å, 2 Ag at 2.82 Å and 3 Sn (2 at 2.89 and 1 at 2.94 Å)"}, "shortest_distances_of_other_pairs_Å": {"Ag–Y": 3.97, "Sn–Sn": 3.97}, "lowest_mixture_of_other_formulas": [{"formula": "Sn2S3", "space_group": "Pnma", "share_of_atoms": 0.312, "formation_energy_eV_per_atom": -0.491, "structure_is_from": "the Materials Project"}, {"formula": "Y2S3", "space_group": "Ia-3", "share_of_atoms": 0.312, "formation_energy_eV_per_atom": -2.408, "structure_is_by_analogy": true}, {"formula": "SnS", "space_group": "Pnma", "share_of_atoms": 0.25, "formation_energy_eV_per_atom": -0.488, "structure_is_from": "the Materials Project"}, {"formula": "Ag", "share_of_atoms": 0.125}], "energy_above_that_mixture_meV_per_atom": 119}, "structure": {"cell": {"a": 6.853, "b": 4.02, "c": 7.111, "beta": 109.16}, "sites": [["Ag", "1a", 0, 0, 0], ["Y", "1e", 0.5, 0.5, 0], ["Sn", "1f", 0, 0.5, 0.5], ["Sn", "1g", 0.5, 0, 0.5], ["S", "2m", 0.2632, 0, 0.7649], ["S", "2n", 0.2519, 0.5, 0.2365]], "relaxed_in": "r²SCAN", "before_relaxation": {"source": "a calculated one from the Alexandria database", "space_group": "P2/m", "cell": {"a": 6.886, "b": 4.035, "c": 7.143, "beta": 109.31}, "sites": [["Ag", "1a", 0, 0, 0], ["Y", "1e", 0.5, 0.5, 0], ["Sn", "1f", 0, 0.5, 0.5], ["Sn", "1g", 0.5, 0, 0.5], ["S", "2m", 0.2638, 0, 0.7645], ["S", "2n", 0.2514, 0.5, 0.2357]]}}, "notes_on_the_results": {"notes": ["Through its 6 S, Ag shares edges with 2 Ag, 4 Y and 6 Sn, and corners with 6 Sn. Through its 6 S, Y shares edges with 4 Ag, 2 Y and 6 Sn, and corners with 6 Sn. Through its 6 S, Sn1 shares edges with 4 Ag, 2 Y and 6 Sn, and corners with 6 Y. Through its 6 S, Sn2 shares edges with 2 Ag, 4 Y and 6 Sn, and corners with 6 Ag.", "The Y₂S₃ in the mixture lies 9 meV per atom below a measured form, which is in space group P2_1/m (COD 4030479).", "No moments survive from a start with parallel spins.", "The band gap is indirect, from the zone-boundary point k = (0, 0.5, 0) to the zone-boundary point k = (0, 0, 0.5). The least direct gap lies at the zone-boundary point k = (0, 0, 0.5). Here k is in the reciprocal axes of the conventional cell."]}, "run_times": {"relaxation_and_ground_state": ["The learned potential PET-MAD, first guess at the structure, which DFT may not use (8 atoms): 11 s on 4 vCPUs (AMD EPYC).", "r²SCAN single point, 2 runs (8 atoms): 8 s (60 k-points) and 13 s (54 k-points, spin-polarised) on 4 vCPUs (AMD EPYC).", "r²SCAN relaxation (8 atoms, 54 k-points, 6 steps): 17 s on 4 vCPUs (AMD EPYC).", "r²SCAN relaxation (8 atoms, 224 k-points, 4 steps): 11 s on 16 vCPUs (AMD EPYC).", "r²SCAN single point with band energies (8 atoms, 120 k-points, bands at 211 k-points): 7 s on 16 vCPUs (AMD EPYC).", "r²SCAN single point with band energies (8 atoms, 120 k-points, bands at 48 k-points): 16 s on 4 vCPUs (AMD EPYC).", "r²SCAN+SOC single point with band energies (8 atoms, 60 k-points, bands at 12 k-points): 8 s on 16 vCPUs (AMD EPYC).", "Together these used 11 vCPU-minutes."]}}